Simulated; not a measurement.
{"formula": "HfGa3", "space_group": "I4/mmm", "property": "surface energy and work function", "of": {"face": "(1 0 1)", "termination": "half a plane of Ga, with Ga at 0.89 Å and Hf at 1.77 Å beneath it as cut"}, "method": {"name": "r²SCAN on a slab", "program": "dft", "known_error": "In our r²SCAN tests, work functions were 0.2 eV too low on average and up to 0.7 (37 faces of 16 crystals), and five elements' mean surface energies within 21% of measurement; compounds' are untested."}, "notes": ["The surface stress is rough: in our test on one face of a metal, it went from 0.8 to 1.9 N/m with the mesh and the thickness.", "The cut leaves half of one plane on each side, and a face that ends in a whole plane can have very different values.", "The cut breaks 31.7 Ga–Ga (2.73 to 2.97 Å) and 21.1 Hf–Ga (2.73 to 2.97 Å) bonds per nm², for the two new faces together.", "The slab is bare and stoichiometric. A learned potential (PET-OMat) chose its cut and starting positions, from which r²SCAN relaxed it. A reconstruction may have been missed, and no other thickness was tried.", "The values leave out spin–orbit coupling."], "structure": {"cell": {"a": 3.858, "c": 9.023}, "sites": [["Hf", "2a", 0, 0, 0], ["Ga", "2b", 0, 0, 0.5], ["Ga", "4d", 0, 0.5, 0.25]], "relaxed_in": "r²SCAN", "starting_structure": "a measured one from the Crystallography Open Database", "slab": {"atoms": 32, "thickness_A": 14.2, "surface_cell": {"a": 5.27, "b": 7.59, "gamma": 108.8}}}, "values": {"surface_energy_J_per_m2": 1.32, "work_function_eV": 4.47, "tensile_surface_stress_averaged_over_directions_N_per_m": 1.8, "outer_atoms_move_out_from_slab_middle_A": {"Ga": -0.25}}, "ground_state": {"method": "r²SCAN", "program": "dft", "energy_above_hull_meV_per_atom": 0, "magnetic_order": "none"}, "notes_on_the_results": {"notes": ["Another cut of this face gives 1.48 J/m², as the mean of its two sides."]}, "run_times": {"this_property": ["The learned potential PET-OMat, first guess at the structure, which DFT may not use (4 atoms): 7 s on 4 vCPUs (Intel Xeon).", "The learned potential PET-OMat, screening and relaxations of candidate slabs, 3 runs (at most 112 atoms): from 25 s (1 face) to 2.1 min (12 faces) on 16 vCPUs (AMD EPYC), summing to 3.0 min.", "r²SCAN relaxation in a fixed cell, 4 runs (cell with vacuum): from 88 s (12 atoms, 100 k-points, 5 steps) to 5.2 min (32 atoms, 35 k-points, 6 steps) on 16 vCPUs (AMD EPYC), summing to 14 min.", "r²SCAN single point, 4 runs: from 48 s (16 atoms, 196 k-points, cell with vacuum) to 1.7 min (28 atoms, 110 k-points, cell with vacuum) on 16 vCPUs (AMD EPYC), summing to 4.7 min.", "r²SCAN single point, 4 runs: from 72 s (4 atoms, 2,940 k-points) to 2.0 min (4 atoms, 3,080 k-points) on 4 vCPUs (AMD EPYC), summing to 6.2 min.", "Together these used 6.1 vCPU-hours.", "These runs were for 4 cuts of its faces together."]}}